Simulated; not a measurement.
{"series": "recombinative desorption, as the site's atoms change (reaction: I* + H* → HI(g); crystal: Si; face: (001)-2×1; cover of the other sites: Cl; site: the two atoms of one dimer)", "what_changes": "the site's atoms", "about": "These values are gathered from the members' own records, and the series may have further members that aren't given here. A pair of members is compared in the methods that have both. The methods disagree on it if two put it in opposite orders, each by more than any stated margin, and it's otherwise too close to tell if one is within that margin. Signs are counted likewise. A percentage is null where the mean size is within the margin. Agreement between methods doesn't show that they're right.", "quantities": [{"quantity": "the barrier from the lowest earlier minimum on the surface to the saddle, in eV", "methods_and_checks": [{"for": ["at the two atoms of one dimer (Ge–I and Ge–H)", "at the two atoms of one dimer (Si–I and Si–H)"], "about": "Plane-wave PAW DFT on slabs in VASP 6.6.1, with no zero-point terms. A learned potential proposed the structures, r²SCAN+rVV10 converged them, and any other method is a single point on those. This sort of step missed our check against measurements. Against 6 measured barriers to the desorption of H₂ from Si, Ge and diamond, and of HCl and HBr from Ge, with zero-point terms added and the lowest of our mechanisms for each, r²SCAN+rVV10 was off by 0.33 eV on average (15% of their mean size), and too high in 4. On the same structures the error was 0.34 eV (15%) in HSE06-D3(BJ), 0.43 eV (19%) in rev-vdW-DF2, 0.49 eV (21%) in RPBE. Of 8 differences over 0.3 eV between those cases, r²SCAN+rVV10 had the right sign in 8, and was off by 0.63 eV (39%) on average. Most of the references rest on desorption peaks with an assumed prefactor, and are uncertain by about 15%. The largest misses, on diamond, are each for one mechanism. These checks, and any counts of repeated searches, are from calculations in our DFT code, another code. On our DFT code's structures for 81 cases, VASP's barriers and energies differed from that code's by a mean 0.016 eV in r²SCAN+rVV10 (1.4% of their mean size), by 0.009 eV or less in HSE06-D3(BJ) and RPBE (under 1%), and by 0.031 eV in rev-vdW-DF2 (3%). In the 38 quickest of 64 cases that were repeated whole, r²SCAN+rVV10's values differed by a median 0.013 eV (1%). But three of those searches ended with another path or site, and had values up to fourfold, or 1.5 eV, apart. RPBE has no dispersion term, so can put a state that dispersion binds, as it does a large adsorbed molecule, far too high. The methods' agreement is therefore also counted without it. A value “on a cluster” is a hybrid's on the slab, corrected to the named method on a cluster that is cut from it, and so isn't independent of that hybrid's."}, {"for": ["at the two atoms of one dimer (Si–I and Ge–H)"], "about": "Plane-wave PAW DFT on slabs in VASP 6.6.1, with no zero-point terms. A learned potential proposed the structures, r²SCAN+rVV10 converged them, and any other method is a single point on those. This sort of step missed our check against measurements. Against 6 measured barriers to the desorption of H₂ from Si, Ge and diamond, and of HCl and HBr from Ge, with zero-point terms added and the lowest of our mechanisms for each, r²SCAN+rVV10 was off by 0.33 eV on average (15% of their mean size), and too high in 4. On the same structures the error was 0.34 eV (15%) in HSE06-D3(BJ), 0.43 eV (19%) in rev-vdW-DF2, 0.49 eV (21%) in RPBE. Of 8 differences over 0.3 eV between those cases, r²SCAN+rVV10 had the right sign in 8, and was off by 0.63 eV (39%) on average. Most of the references rest on desorption peaks with an assumed prefactor, and are uncertain by about 15%. The largest misses, on diamond, are each for one mechanism. These checks, and any counts of repeated searches, are from calculations in our DFT code, another code. On our DFT code's structures for 81 cases, VASP's barriers and energies differed from that code's by a mean 0.016 eV in r²SCAN+rVV10 (1.4% of their mean size), by 0.009 eV or less in HSE06-D3(BJ) and RPBE (under 1%), and by 0.031 eV in rev-vdW-DF2 (3%). In the 38 quickest of 64 cases that were repeated whole, r²SCAN+rVV10's values differed by a median 0.013 eV (1%). But three of those searches ended with another path or site, and had values up to fourfold, or 1.5 eV, apart. RPBE has no dispersion term, so can put a state that dispersion binds, as it does a large adsorbed molecule, far too high. The methods' agreement is therefore also counted without it."}], "members": [{"member": "at the two atoms of one dimer (Ge–I and Ge–H)", "r²SCAN+rVV10": 1.72, "HSE06-D3(BJ)": 1.71, "rev-vdW-DF2": 1.44, "RPBE": 1.45, "ωB97M-V on a cluster": 1.84}, {"member": "at the two atoms of one dimer (Si–I and Ge–H)", "note": "No path was found."}, {"member": "at the two atoms of one dimer (Si–I and Si–H)", "note": "Its own record lists a doubt. Its saddle is very loose, or another motion's.", "r²SCAN+rVV10": 2.46, "HSE06-D3(BJ)": 2.4, "rev-vdW-DF2": 2.19, "RPBE": 2.23, "ωB97M-V on a cluster": 2.46}], "agreement": {"margin": 0.03, "all methods but RPBE and ωB97M-V on a cluster": {"on_each_member's_sign": {"agree": 2, "disagree": 0}, "on_each_pair's_order": {"agree": 1, "disagree": 0}}, "all methods": {"on_each_member's_sign": {"agree": 2, "disagree": 0}, "on_each_pair's_order": {"agree": 1, "disagree": 0}}, "HSE06-D3(BJ) against r²SCAN+rVV10": {"on_each_member's_sign": {"agree": 2, "disagree": 0}, "on_each_pair's_order": {"agree": 1, "disagree": 0}, "mean_difference": -0.035, "mean_absolute_difference_as_percent_of_the_mean_size": 1.7, "mean_absolute_difference_in_changes_between_members_as_percent_of_their_mean_size": 6.8}, "rev-vdW-DF2 against r²SCAN+rVV10": {"on_each_member's_sign": {"agree": 2, "disagree": 0}, "on_each_pair's_order": {"agree": 1, "disagree": 0}, "mean_difference": -0.275, "mean_absolute_difference_as_percent_of_the_mean_size": 13.2, "mean_absolute_difference_in_changes_between_members_as_percent_of_their_mean_size": 1.4}, "RPBE against r²SCAN+rVV10": {"on_each_member's_sign": {"agree": 2, "disagree": 0}, "on_each_pair's_order": {"agree": 1, "disagree": 0}, "mean_difference": -0.25, "mean_absolute_difference_as_percent_of_the_mean_size": 12.0, "mean_absolute_difference_in_changes_between_members_as_percent_of_their_mean_size": 5.4}, "ωB97M-V on a cluster against r²SCAN+rVV10": {"on_each_member's_sign": {"agree": 2, "disagree": 0}, "on_each_pair's_order": {"agree": 1, "disagree": 0}, "mean_difference": 0.06, "mean_absolute_difference_as_percent_of_the_mean_size": 2.9, "mean_absolute_difference_in_changes_between_members_as_percent_of_their_mean_size": 16.2}}}, {"quantity": "the largest rise on the whole way from the reactants to the products, any desorption included, in eV", "methods_and_checks": [{"for": ["at the two atoms of one dimer (Ge–I and Ge–H)", "at the two atoms of one dimer (Si–I and Si–H)"], "about": "Plane-wave PAW DFT on slabs in VASP 6.6.1, with no zero-point terms. A learned potential proposed the structures, r²SCAN+rVV10 converged them, and any other method is a single point on those. This sort of step missed our check against measurements. Against 6 measured barriers to the desorption of H₂ from Si, Ge and diamond, and of HCl and HBr from Ge, with zero-point terms added and the lowest of our mechanisms for each, r²SCAN+rVV10 was off by 0.33 eV on average (15% of their mean size), and too high in 4. On the same structures the error was 0.34 eV (15%) in HSE06-D3(BJ), 0.43 eV (19%) in rev-vdW-DF2, 0.49 eV (21%) in RPBE. Of 8 differences over 0.3 eV between those cases, r²SCAN+rVV10 had the right sign in 8, and was off by 0.63 eV (39%) on average. Most of the references rest on desorption peaks with an assumed prefactor, and are uncertain by about 15%. The largest misses, on diamond, are each for one mechanism. These checks, and any counts of repeated searches, are from calculations in our DFT code, another code. On our DFT code's structures for 81 cases, VASP's barriers and energies differed from that code's by a mean 0.016 eV in r²SCAN+rVV10 (1.4% of their mean size), by 0.009 eV or less in HSE06-D3(BJ) and RPBE (under 1%), and by 0.031 eV in rev-vdW-DF2 (3%). In the 38 quickest of 64 cases that were repeated whole, r²SCAN+rVV10's values differed by a median 0.013 eV (1%). But three of those searches ended with another path or site, and had values up to fourfold, or 1.5 eV, apart. RPBE has no dispersion term, so can put a state that dispersion binds, as it does a large adsorbed molecule, far too high. The methods' agreement is therefore also counted without it. A value “on a cluster” is a hybrid's on the slab, corrected to the named method on a cluster that is cut from it, and so isn't independent of that hybrid's."}, {"for": ["at the two atoms of one dimer (Si–I and Ge–H)"], "about": "Plane-wave PAW DFT on slabs in VASP 6.6.1, with no zero-point terms. A learned potential proposed the structures, r²SCAN+rVV10 converged them, and any other method is a single point on those. This sort of step missed our check against measurements. Against 6 measured barriers to the desorption of H₂ from Si, Ge and diamond, and of HCl and HBr from Ge, with zero-point terms added and the lowest of our mechanisms for each, r²SCAN+rVV10 was off by 0.33 eV on average (15% of their mean size), and too high in 4. On the same structures the error was 0.34 eV (15%) in HSE06-D3(BJ), 0.43 eV (19%) in rev-vdW-DF2, 0.49 eV (21%) in RPBE. Of 8 differences over 0.3 eV between those cases, r²SCAN+rVV10 had the right sign in 8, and was off by 0.63 eV (39%) on average. Most of the references rest on desorption peaks with an assumed prefactor, and are uncertain by about 15%. The largest misses, on diamond, are each for one mechanism. These checks, and any counts of repeated searches, are from calculations in our DFT code, another code. On our DFT code's structures for 81 cases, VASP's barriers and energies differed from that code's by a mean 0.016 eV in r²SCAN+rVV10 (1.4% of their mean size), by 0.009 eV or less in HSE06-D3(BJ) and RPBE (under 1%), and by 0.031 eV in rev-vdW-DF2 (3%). In the 38 quickest of 64 cases that were repeated whole, r²SCAN+rVV10's values differed by a median 0.013 eV (1%). But three of those searches ended with another path or site, and had values up to fourfold, or 1.5 eV, apart. RPBE has no dispersion term, so can put a state that dispersion binds, as it does a large adsorbed molecule, far too high. The methods' agreement is therefore also counted without it."}], "members": [{"member": "at the two atoms of one dimer (Ge–I and Ge–H)", "r²SCAN+rVV10": 2.38, "HSE06-D3(BJ)": 2.49, "rev-vdW-DF2": 2.1, "RPBE": 1.51, "ωB97M-V on a cluster": 2.47}, {"member": "at the two atoms of one dimer (Si–I and Ge–H)", "note": "No path was found."}, {"member": "at the two atoms of one dimer (Si–I and Si–H)", "note": "Its own record lists a doubt.", "r²SCAN+rVV10": 3.11, "HSE06-D3(BJ)": 3.19, "rev-vdW-DF2": 2.88, "RPBE": 2.31, "ωB97M-V on a cluster": 3.19}], "agreement": {"margin": 0.03, "all methods but RPBE and ωB97M-V on a cluster": {"on_each_member's_sign": {"agree": 2, "disagree": 0}, "on_each_pair's_order": {"agree": 1, "disagree": 0}}, "all methods": {"on_each_member's_sign": {"agree": 2, "disagree": 0}, "on_each_pair's_order": {"agree": 1, "disagree": 0}}, "HSE06-D3(BJ) against r²SCAN+rVV10": {"on_each_member's_sign": {"agree": 2, "disagree": 0}, "on_each_pair's_order": {"agree": 1, "disagree": 0}, "mean_difference": 0.095, "mean_absolute_difference_as_percent_of_the_mean_size": 3.5, "mean_absolute_difference_in_changes_between_members_as_percent_of_their_mean_size": 4.1}, "rev-vdW-DF2 against r²SCAN+rVV10": {"on_each_member's_sign": {"agree": 2, "disagree": 0}, "on_each_pair's_order": {"agree": 1, "disagree": 0}, "mean_difference": -0.255, "mean_absolute_difference_as_percent_of_the_mean_size": 9.3, "mean_absolute_difference_in_changes_between_members_as_percent_of_their_mean_size": 6.8}, "RPBE against r²SCAN+rVV10": {"on_each_member's_sign": {"agree": 2, "disagree": 0}, "on_each_pair's_order": {"agree": 1, "disagree": 0}, "mean_difference": -0.835, "mean_absolute_difference_as_percent_of_the_mean_size": 30.4, "mean_absolute_difference_in_changes_between_members_as_percent_of_their_mean_size": 9.6}, "ωB97M-V on a cluster against r²SCAN+rVV10": {"on_each_member's_sign": {"agree": 2, "disagree": 0}, "on_each_pair's_order": {"agree": 1, "disagree": 0}, "mean_difference": 0.085, "mean_absolute_difference_as_percent_of_the_mean_size": 3.1, "mean_absolute_difference_in_changes_between_members_as_percent_of_their_mean_size": 1.4}}}, {"quantity": "the reaction energy, in eV", "methods_and_checks": [{"for": ["at the two atoms of one dimer (Ge–I and Ge–H)", "at the two atoms of one dimer (Si–I and Si–H)"], "about": "Plane-wave PAW DFT on slabs in VASP 6.6.1, with no zero-point terms. A learned potential proposed the structures, r²SCAN+rVV10 converged them, and any other method is a single point on those. This sort of step missed our check against measurements. Against 6 measured barriers to the desorption of H₂ from Si, Ge and diamond, and of HCl and HBr from Ge, with zero-point terms added and the lowest of our mechanisms for each, r²SCAN+rVV10 was off by 0.33 eV on average (15% of their mean size), and too high in 4. On the same structures the error was 0.34 eV (15%) in HSE06-D3(BJ), 0.43 eV (19%) in rev-vdW-DF2, 0.49 eV (21%) in RPBE. Of 8 differences over 0.3 eV between those cases, r²SCAN+rVV10 had the right sign in 8, and was off by 0.63 eV (39%) on average. Most of the references rest on desorption peaks with an assumed prefactor, and are uncertain by about 15%. The largest misses, on diamond, are each for one mechanism. These checks, and any counts of repeated searches, are from calculations in our DFT code, another code. On our DFT code's structures for 81 cases, VASP's barriers and energies differed from that code's by a mean 0.016 eV in r²SCAN+rVV10 (1.4% of their mean size), by 0.009 eV or less in HSE06-D3(BJ) and RPBE (under 1%), and by 0.031 eV in rev-vdW-DF2 (3%). In the 38 quickest of 64 cases that were repeated whole, r²SCAN+rVV10's values differed by a median 0.013 eV (1%). But three of those searches ended with another path or site, and had values up to fourfold, or 1.5 eV, apart. RPBE has no dispersion term, so can put a state that dispersion binds, as it does a large adsorbed molecule, far too high. The methods' agreement is therefore also counted without it. A value “on a cluster” is a hybrid's on the slab, corrected to the named method on a cluster that is cut from it, and so isn't independent of that hybrid's."}, {"for": ["at the two atoms of one dimer (Si–I and Ge–H)"], "about": "Plane-wave PAW DFT on slabs in VASP 6.6.1, with no zero-point terms. A learned potential proposed the structures, r²SCAN+rVV10 converged them, and any other method is a single point on those. This sort of step missed our check against measurements. Against 6 measured barriers to the desorption of H₂ from Si, Ge and diamond, and of HCl and HBr from Ge, with zero-point terms added and the lowest of our mechanisms for each, r²SCAN+rVV10 was off by 0.33 eV on average (15% of their mean size), and too high in 4. On the same structures the error was 0.34 eV (15%) in HSE06-D3(BJ), 0.43 eV (19%) in rev-vdW-DF2, 0.49 eV (21%) in RPBE. Of 8 differences over 0.3 eV between those cases, r²SCAN+rVV10 had the right sign in 8, and was off by 0.63 eV (39%) on average. Most of the references rest on desorption peaks with an assumed prefactor, and are uncertain by about 15%. The largest misses, on diamond, are each for one mechanism. These checks, and any counts of repeated searches, are from calculations in our DFT code, another code. On our DFT code's structures for 81 cases, VASP's barriers and energies differed from that code's by a mean 0.016 eV in r²SCAN+rVV10 (1.4% of their mean size), by 0.009 eV or less in HSE06-D3(BJ) and RPBE (under 1%), and by 0.031 eV in rev-vdW-DF2 (3%). In the 38 quickest of 64 cases that were repeated whole, r²SCAN+rVV10's values differed by a median 0.013 eV (1%). But three of those searches ended with another path or site, and had values up to fourfold, or 1.5 eV, apart. RPBE has no dispersion term, so can put a state that dispersion binds, as it does a large adsorbed molecule, far too high. The methods' agreement is therefore also counted without it."}], "members": [{"member": "at the two atoms of one dimer (Ge–I and Ge–H)", "r²SCAN+rVV10": 2.38, "HSE06-D3(BJ)": 2.49, "rev-vdW-DF2": 2.1, "RPBE": 1.51, "ωB97M-V on a cluster": 2.47}, {"member": "at the two atoms of one dimer (Si–I and Ge–H)", "r²SCAN+rVV10": 2.7, "HSE06-D3(BJ)": 2.8, "rev-vdW-DF2": 2.42, "RPBE": 1.83}, {"member": "at the two atoms of one dimer (Si–I and Si–H)", "note": "Its own record lists a doubt.", "r²SCAN+rVV10": 3.11, "HSE06-D3(BJ)": 3.19, "rev-vdW-DF2": 2.88, "RPBE": 2.31, "ωB97M-V on a cluster": 3.19}], "agreement": {"margin": 0.03, "all methods but RPBE and ωB97M-V on a cluster": {"on_each_member's_sign": {"agree": 3, "disagree": 0}, "on_each_pair's_order": {"agree": 3, "disagree": 0}}, "all methods": {"on_each_member's_sign": {"agree": 3, "disagree": 0}, "on_each_pair's_order": {"agree": 3, "disagree": 0}}, "HSE06-D3(BJ) against r²SCAN+rVV10": {"on_each_member's_sign": {"agree": 3, "disagree": 0}, "on_each_pair's_order": {"agree": 3, "disagree": 0}, "mean_difference": 0.0967, "mean_absolute_difference_as_percent_of_the_mean_size": 3.5, "mean_absolute_difference_in_changes_between_members_as_percent_of_their_mean_size": 4.1}, "rev-vdW-DF2 against r²SCAN+rVV10": {"on_each_member's_sign": {"agree": 3, "disagree": 0}, "on_each_pair's_order": {"agree": 3, "disagree": 0}, "mean_difference": -0.263, "mean_absolute_difference_as_percent_of_the_mean_size": 9.6, "mean_absolute_difference_in_changes_between_members_as_percent_of_their_mean_size": 6.8}, "RPBE against r²SCAN+rVV10": {"on_each_member's_sign": {"agree": 3, "disagree": 0}, "on_each_pair's_order": {"agree": 3, "disagree": 0}, "mean_difference": -0.847, "mean_absolute_difference_as_percent_of_the_mean_size": 31.0, "mean_absolute_difference_in_changes_between_members_as_percent_of_their_mean_size": 9.6}, "ωB97M-V on a cluster against r²SCAN+rVV10": {"on_each_member's_sign": {"agree": 2, "disagree": 0}, "on_each_pair's_order": {"agree": 1, "disagree": 0}, "mean_difference": 0.085, "mean_absolute_difference_as_percent_of_the_mean_size": 3.1, "mean_absolute_difference_in_changes_between_members_as_percent_of_their_mean_size": 1.4}}}]}